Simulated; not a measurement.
{"formula": "Bi3CuS5", "space_group": "C2/m", "property": "relaxed structure and formation energy", "method": {"name": "r²SCAN", "program": "dft", "known_error": "On compounds other than oxides and halides in our tests, it missed measured formation enthalpies by 0.06 eV per atom and volumes by 1.6% on average. Its competing phases and elements may have used any of our builds. Put on one zero, their energies agreed within 0.13 meV per atom in nine of ten, but about one magnetic run in fifty ended in another state."}, "notes": ["A learned potential took the relaxation's first steps, and DFT finished it. No distortion of lower symmetry was looked for, except any that an order of spins or orbitals brings, so the crystal may be unstable against one.", "The values with spin–orbit coupling rest on a further run, with no atom moved. All the others leave it out. In our tests on four compounds of Pb, formation energies lay 0.12 eV per atom below measured enthalpies on average without the coupling, and 0.03 below with it.", "The hull is built from a list of measured and predicted phases of these elements, in the same method. Most of those were relaxed by a learned potential and then loosely by DFT, which in a few left the potential's cell as it was.", "In our tests the cohesive energies of 22 transition metals missed by 0.4 eV per atom on average, and a compound carries its elements' errors in proportion.", "Without spin–orbit coupling, which lowers free atoms of Tl, Pb, Bi and Po, the cohesive energy is too high.", "A label such as Bi1 counts that element's sites, in the structure's order.", "The formation energy is relative to rhombohedral Bi, fcc Cu and orthorhombic S₈.", "Our list of phases has no other structure of this formula, so none was compared.", "Its two gaps alone don't show whether spin–orbit coupling has inverted the bands.", "r²SCAN puts Cu's and Ag's filled d levels too high, so such a compound's gap is typically 0.6 to 1.1 eV too narrow, and can close.", "With spin–orbit coupling a gap in r²SCAN is usually too narrow, unless the bands are inverted, so it needn't be nearer the real one than the gap without."], "caution": "Some of these results are doubtful; see the notes after them.", "structure": {"cell": {"a": 13.255, "b": 4.031, "c": 16.4, "beta": 94.68}, "sites": [["Bi", "4i", 0.0362, 0, 0.2781], ["Bi", "4i", 0.2264, 0, 0.6051], ["Bi", "4i", 0.2857, 0, 0.1041], ["Cu", "2a", 0, 0, 0], ["Cu", "2d", 0, 0.5, 0.5], ["S", "4i", 0.0623, 0, 0.8754], ["S", "4i", 0.1475, 0, 0.4395], ["S", "4i", 0.3327, 0, 0.7567], ["S", "4i", 0.3505, 0, 0.9608], ["S", "4i", 0.4281, 0, 0.3719]], "relaxed_in": "r²SCAN", "before_relaxation": {"source": "a guess, made by putting other elements into another crystal's structure, and relaxing or resizing it with learned potentials", "space_group": "C2/m", "cell": {"a": 13.35, "b": 4.045, "c": 16.458, "beta": 94.81}, "sites": [["Bi", "4i", 0.038, 0, 0.2796], ["Bi", "4i", 0.2243, 0, 0.6041], ["Bi", "4i", 0.2878, 0, 0.103], ["Cu", "2a", 0, 0, 0], ["Cu", "2d", 0, 0.5, 0.5], ["S", "4i", 0.0611, 0, 0.8759], ["S", "4i", 0.148, 0, 0.4389], ["S", "4i", 0.3332, 0, 0.7549], ["S", "4i", 0.3487, 0, 0.9598], ["S", "4i", 0.4271, 0, 0.3728]]}}, "values": {"formation_energy_eV_per_atom": -0.358, "energy_above_hull_meV_per_atom": 40, "cohesive_energy_eV_per_atom": 3.19, "band_gap_eV": 0.29, "gap_is_direct": true, "least_direct_gap_eV": 0.29, "density_g_per_cm3": 6.47, "volume_Å3_per_atom": 24.26, "magnetic_order": "none", "formation_energy_with_spin_orbit_eV_per_atom": -0.258, "band_gap_with_spin_orbit_eV": 0.09, "least_direct_gap_with_spin_orbit_eV": 0.11, "dimensions_of_bonding": 3, "is_polar": false, "nearest_neighbours_Å": {"Cu–S": 2.23, "Bi–S": 2.57}, "neighbours": {"Bi1": "6 S at 2.74 to 2.97 Å [BiS₆ octahedron, angles 76 to 105°]", "Bi2": "6 S (3 at 2.76, 1 at 2.83 and 2 at 2.92 Å) [BiS₆ octahedron, angles 85 to 101°]", "Bi3": "5 S (1 at 2.57 and 4 at 2.85 Å)", "Cu1": "6 S (2 at 2.27 and 4 at 2.86 Å, the nearest two 180° apart) [CuS₆ octahedron, uneven bonds, angles 85 to 95°]", "Cu2": "6 S (2 at 2.23 and 4 at 3.03 Å, the nearest two 180° apart)", "S1": "1 Cu at 2.27 Å and 3 Bi (1 at 2.74 and 2 at 2.85 Å)", "S2": "4 Bi (2 at 2.76, 1 at 2.83 and 1 at 2.92 Å) and 2 Cu at 3.03 Å", "S3": "3 Bi (2 at 2.75 and 1 at 2.76 Å)", "S4": "3 Bi (1 at 2.57 and 2 at 2.85 Å) and 2 Cu at 2.86 Å", "S5": "1 Cu at 2.23 Å and 4 Bi (2 at 2.92 and 2 at 2.97 Å)"}, "shortest_distances_of_other_pairs_Å": {"Bi–Cu": 3.9}, "lowest_mixture_of_other_formulas": [{"formula": "Bi2S3", "space_group": "Pnma", "share_of_atoms": 0.556, "formation_energy_eV_per_atom": -0.427, "structure_is_from": "the Materials Project"}, {"formula": "BiCuS2", "space_group": "Pnma", "share_of_atoms": 0.444, "formation_energy_eV_per_atom": -0.361, "structure_is_from": "the Materials Project"}], "energy_above_that_mixture_meV_per_atom": 40}, "notes_on_the_results": {"notes": ["With a gap as narrow as this crystal's, r²SCAN can put the wrong valley lowest, as it does in Ge.", "Through its 6 S, Bi1 shares edges with 5 Bi and 2 Cu, and corners with 5 Bi (Bi–S–Bi 113 to 171°) and 1 Cu. Through its 6 S, Bi2 shares edges with 7 Bi and 3 Cu, and corners with 3 Bi (Bi–S–Bi 155 to 171°) and 2 Cu. Through its 5 S, Bi3 shares edges with 4 Bi and 3 Cu, and corners with 2 Bi (Bi–S–Bi 113°) and 2 Cu. Through its 6 S, Cu1 shares edges with 6 Bi and 2 Cu, and corners with 6 Bi. Through its 6 S, Cu2 shares edges with 10 Bi and 2 Cu, and corners with 4 Bi.", "The relaxed crystal is itself among the listed phases, one built by analogy with a form of AgBi₃S₅.", "No moments survive from a start with parallel spins.", "The band gap is direct, at the zone-boundary point k = (1, 0, −0.5). Here k is in the reciprocal axes of the conventional cell."]}, "run_times": {"relaxation_and_ground_state": ["The learned potential PET-MAD, first guess at the structure, which DFT may not use (18 atoms): 12 s on 4 vCPUs (Intel Xeon).", "r²SCAN single point, 2 runs (18 atoms): 15 s (36 k-points) and 34 s (24 k-points, spin-polarised) on 4 vCPUs (AMD EPYC).", "r²SCAN single point, 2 runs (18 atoms): 13 s (90 k-points) and 15 s (120 k-points) on 16 vCPUs (AMD EPYC).", "r²SCAN relaxation (18 atoms, 48 k-points, 6 steps): 13 s on 16 vCPUs (AMD EPYC).", "r²SCAN single point with band energies, 2 runs (18 atoms, 54 k-points): 14 s (bands at 34 k-points) and 18 s (bands at 111 k-points) on 16 vCPUs (AMD EPYC).", "r²SCAN+SOC single point with band energies, 2 runs (18 atoms, 36 k-points): 24 s (with a search for the band edges over many further k-points) and 25 s (bands at 10 k-points) on 16 vCPUs (AMD EPYC).", "Together these used 37 vCPU-minutes."]}}